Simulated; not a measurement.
{"formula": "BaRh6B4", "space_group": "P6/mmm", "property": "Bader charges", "method": {"name": "r²SCAN, with Bader's analysis of the density", "program": "our DFT code", "known_error": "In our tests on over 100 crystals, our DFT code's and VASP's mean charges of an element differed by 0.01 e in the median, and by about 0.3 e at most, in perchlorates, where our DFT code's match a calculation with all the electrons."}, "notes": ["Sites are numbered by element in the order of the structure's list, and are given only where an element's atoms differ by 0.05 e or more.", "A Bader charge is not an oxidation state: in a salt it's usually smaller, and in an alloy it also counts how the atoms share the space.", "Our own script averages the atoms' charges, and gives any maximum of the density on a bond between two like atoms of a non-metal or metalloid to those atoms.", "Electrons between the atoms, as in an electride, count as an atom's unless the density has a maximum there."], "structure": {"cell": {"a": 5.72, "c": 5.584}, "sites": [["Ba", "1a", 0, 0, 0], ["Rh", "6i", 0.5, 0, 0.2537], ["B", "2c", "1/3", "2/3", 0], ["B", "2d", "1/3", "2/3", 0.5]], "relaxed_in": "r²SCAN", "starting_structure": "a calculated one, made by putting other elements into a structure from the Materials Project or the Crystallography Open Database and relaxing it with the learned potential PET-OMat"}, "values": {"mean_charges_e": {"Ba": 1.29, "Rh": -0.2, "B": -0.02}, "charges_of_unlike_sites_e": {"B1": -0.06, "B2": 0.02}, "mean_basin_volumes_Å3": {"Ba": 22.6, "Rh": 17.5, "B": 7.7}}, "ground_state": {"method": "r²SCAN", "program": "our DFT code", "energy_above_hull_meV_per_atom": 56, "magnetic_order": "none"}, "run_times": {"this_property": ["Our DFT code, r²SCAN single point with Bader charges (11 atoms, 9×9×9 k-mesh): 31 s on 4 vCPUs (AMD EPYC)."]}}